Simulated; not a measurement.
{"formula": "CaSc2HfO6", "space_group": "R3", "property": "elastic stiffness", "method": {"name": "r²SCAN, from the stresses under strains of about 1% with the atoms relaxed, at 0 K", "program": "dft", "known_error": "In our tests of r²SCAN on semiconductors and insulators without moments, the bulk modulus was typically 6% from the measured one (167 crystals), and the shear modulus 4%, mostly too high (57)."}, "notes": ["The constants are the independent ones, in Voigt's notation, with x along a and y in the plane of a and b.", "The first three moduli are a polycrystal's, as Hill's means of Reuss's and Voigt's bounds, and they give the sound speeds and the Debye temperature. The hydrostatic bulk modulus is a single crystal's, in the limit of zero pressure. The minimum conductivity is Cahill's estimate of what vibrations alone would carry in the same solid fully disordered, at high temperature, and isn't the crystal's.", "An elastically stable crystal can still have unstable vibrations.", "The values leave out spin–orbit coupling.", "The remaining notes are on the crystal's structure and ground state.", "The gap in r²SCAN is typically 20 to 30% too narrow, by our tests."], "values": {"bulk_modulus_GPa": 165, "shear_modulus_GPa": 77.2, "young_modulus_GPa": 200, "poisson_ratio": 0.3, "elastically_stable": true, "elastic_constants_GPa": {"C11": 302, "C12": 145, "C13": 98.6, "C33": 227, "C44": 75.6, "C14": 10.6, "C15": 8.5}, "density_g_per_cm3": 5.4, "hydrostatic_bulk_modulus_GPa": 162, "bulk_modulus_bounds_GPa": [162, 168], "shear_modulus_bounds_GPa": [75.9, 78.5], "universal_anisotropy_index": 0.21, "bulk_over_shear_modulus": 2.14, "young_moduli_along_x_y_z_GPa": [214, 214, 184], "linear_compressibilities_along_x_y_z_per_TPa": [1.57, 1.57, 3.03], "longitudinal_sound_speed_km_per_s": 7.05, "transverse_sound_speed_km_per_s": 3.78, "mean_sound_speed_km_per_s": 4.22, "debye_temperature_K": 543, "minimum_lattice_thermal_conductivity_W_per_m_K": 1.5}, "structure": {"cell": {"a": 5.46, "c": 14.464}, "sites": [["Ca", "3a", 0, 0, 0], ["Sc", "3a", 0, 0, 0.2195], ["Sc", "3a", 0, 0, 0.7226], ["Hf", "3a", 0, 0, 0.5134], ["O", "9b", 0.02, 0.3501, 0.7888], ["O", "9b", 0.0764, 0.712, 0.2829]], "relaxed_in": "r²SCAN", "starting_structure": "a calculated one from the Alexandria database"}, "ground_state": {"method": "r²SCAN", "program": "dft", "energy_above_hull_meV_per_atom": 49, "magnetic_order": "none"}, "run_times": {"this_property": ["r²SCAN relaxation in a fixed cell for the elastic constants, 4 runs (10 atoms, 162 k-points): from 16 s to 29 s (both of those: 4 steps) on 16 vCPUs (AMD EPYC), summing to 90 s."]}}